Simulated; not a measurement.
{"formula": "DyFe6Ga6", "space_group": "Immm", "property": "orbital make-up of the electronic states", "method": {"name": "r²SCAN, with Löwdin's projections of the states", "program": "our DFT code", "known_error": "In our tests on 61 crystals, our DFT code and VASP agreed within 0.05 eV on a centre and 1 point on a share nine times in ten, but another choice of orbitals often changes a share by 10 to 60% of itself, and typically moves a centre by 0.1 eV, or by 0.3 for an early metal's d and 0.7 for a metal's p."}, "notes": ["Our DFT code projects the states on free atoms' orbitals, made orthogonal by Löwdin's method, and our own script averages over energy, so counts and shares are approximate.", "A shell's centre is the mean energy of the middle 80% of its filled states, over all its element's atoms, and its marks are the means around their 10% and 90% points. Its count includes its share of the bonds, so a formally empty shell has one too.", "Energies are from the Fermi level, and states are counted down to −12 eV, or −17 for Dy 5d, Ga 4s and Ga 4p. A shell may have gaps between its marks, so its centre is a mean and needn't be a level. Weight in a distant band can pull a mark far out, and the centre too.", "Densities of states are of both spins, and are converged to about 5%, except beside narrow peaks and in dips. Those at the Fermi level are averaged over about 0.1 eV, so beside a steep edge they take in its tail.", "The rest of the states lies in shells that aren't named, such as most elements' outer s, or in no orbital, as between the atoms. Most metals' empty p shells aren't projected on, so their neighbours' counts and shares take in part of that weight.", "The d shell of Dy is wide enough to take in part of the neighbours' states, so its weight in the filled states and at the Fermi level can be too high.", "The remaining notes are on the crystal's structure and ground state.", "Dy is calculated as trivalent, with its 4f electrons held in the core, so their moment and levels are left out. Its PAW file is pslibrary's, regenerated with an added f projector that was set by agreement with VASP.", "r²SCAN can give a metal moments that are too large, or that the real one lacks, and can choose the wrong order."], "structure": {"cell": {"a": 5.006, "b": 8.55, "c": 8.612}, "sites": [["Dy", "2a", 0, 0, 0], ["Fe", "4h", 0, 0.2579, 0.5], ["Fe", "8k", 0.25, 0.25, 0.25], ["Ga", "4g", 0, 0.3335, 0], ["Ga", "4i", 0, 0, 0.3456], ["Ga", "4j", 0.5, 0, 0.1878]], "relaxed_in": "r²SCAN", "starting_structure": "a calculated one from the Materials Project"}, "values": {"filled_shells": {"Dy 5d": {"electrons_per_atom": 2.5, "centre_eV": -2.8, "lower_mark_eV": -7.0, "upper_mark_eV": -0.5}, "Fe 3d": {"electrons_per_atom": 6.8, "centre_eV": -2.47, "lower_mark_eV": -4.3, "upper_mark_eV": -0.8}, "Ga 4s": {"electrons_per_atom": 1.2, "centre_eV": -6.64, "lower_mark_eV": -9.8, "upper_mark_eV": -2.4}, "Ga 4p": {"electrons_per_atom": 2.3, "centre_eV": -3.5, "lower_mark_eV": -8.0, "upper_mark_eV": -0.8}}, "states_at_the_fermi_level_per_eV_per_atom": 0.4, "mean_states_per_eV_per_atom_in_ranges_from_the_fermi_level": {"−1.5 to 0 eV": 0.74, "−0.3 to 0 eV": 0.47, "0 to 0.3 eV": 0.46, "0 to 1.5 eV": 0.51}, "shares_at_the_fermi_level_percent": {"Fe 3d": 56, "Ga 4p": 30, "Dy 5d": 7, "Ga 4s": 3, "the rest": 4}, "states_at_the_fermi_level_per_eV_per_atom_of_its_element": {"Dy 5d": 0.38, "Fe 3d": 0.48, "Ga 4s": 0.024, "Ga 4p": 0.26}}, "ground_state": {"method": "r²SCAN", "program": "our DFT code", "energy_above_hull_meV_per_atom": 0, "magnetic_order_without_4f_moments": "ferromagnetic"}, "notes_on_the_results": {"notes": ["Within 1.5 eV of the Fermi level the density of states, per eV and atom and averaged over about 0.1 eV, is highest (1.12) at the lower end of that range. Within 1.5 eV of the Fermi level it is lowest (0.40) at the Fermi level."]}, "run_times": {"this_property": ["Our DFT code, r²SCAN single point with density of states (13 atoms, 8×8×8 k-mesh, 15×15×15 k-mesh for the density of states, spin-polarised): 2.3 min on 16 vCPUs (AMD EPYC)."]}}